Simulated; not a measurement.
{"formula": "Sr6Ca2Mg", "space_group": "P4_2/mnm", "property": "magnetic moments under pressure", "method": {"name": "r²SCAN, from cells of slightly less and more volume with the shape and atoms relaxed, at 0 K", "program": "dft", "known_error": "In our tests of r²SCAN on three strongly magnetic metals, the net moment's fall with pressure was within 12% of the measured one in two of them, but three times too small in YFe₂, and in 29 crystals whose d ln m/d ln V was 1 or more, another meta-GGA found no magnetic order in half, and typically differed by a factor of two in the rest."}, "caution": "Some of these results are doubtful; see the notes after them.", "structure": {"cell": {"a": 12.012, "c": 6.114}, "sites": [["Sr", "4f", 0.3707, 0.3707, 0], ["Sr", "8i", 0.0232, 0.3188, 0], ["Ca", "4g", 0.3087, 0.6913, 0], ["Mg", "2a", 0, 0, 0]], "relaxed_in": "r²SCAN", "starting_structure": "a calculated one from the Alexandria database"}, "values": {"log_moment_slope_with_log_volume": 2.09, "hydrostatic_bulk_modulus_GPa": 13.4}, "ground_state": {"method": "r²SCAN", "program": "dft", "energy_above_hull_meV_per_atom": 55, "magnetic_order": "ferromagnetic", "kind_of_order_is_decided_in_this_method": false}, "notes_on_the_results": {"notes": ["With 2% less and more volume (steps of 0.02 in ln V), and the shape and atoms relaxed, in the same magnetic order, the pressure changes by +0.28 and −0.26 GPa, which is a bulk modulus of 13.4 GPa. Each 1% of volume changes a by 0.30% and c by 0.40%.", "The integral of the spin density's size, which is 0.10 μB per atom, changes by −4.39% when squeezed and by +3.98% when stretched, so d ln m/d ln V is 2.09. The net moment changes by −0.029 and +0.046 μB per formula unit.", "Its elastic constants didn't settle whether the structure is mechanically stable, and these results are for it with its symmetry kept.", "The remaining notes are on the crystal's structure and ground state.", "The magnetic order is undecided, since no order with opposed spins was tried. DFT often gives a metal weak moments that the real one lacks, so this one's may not be real."]}, "run_times": {"this_property": ["r²SCAN relaxation in a fixed cell, 5 runs (18 atoms, 108 k-points, spin-polarised): from 67 s (1 step) to 5.1 min (3 steps) on 16 vCPUs, summing to 13 min."]}}